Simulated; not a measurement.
{"formula": "La2Mg6Ag", "space_group": "C2/m", "property": "Bader charges", "method": {"name": "r²SCAN, with Bader's analysis of the density", "program": "our DFT code", "known_error": "In our tests on over 100 crystals, our DFT code's and VASP's mean charges of an element differed by 0.01 e in the median, and by about 0.3 e at most, in perchlorates, where our DFT code's match a calculation with all the electrons."}, "notes": ["Sites are numbered by element in the order of the structure's list, and are given only where an element's atoms differ by 0.05 e or more.", "A Bader charge is not an oxidation state: in a salt it's usually smaller, and in an alloy it also counts how the atoms share the space.", "Our own script averages the atoms' charges, and gives any maximum of the density on a bond between two like atoms of a non-metal or metalloid to those atoms.", "Electrons between the atoms, as in an electride, count as an atom's unless the density has a maximum there."], "structure": {"cell": {"a": 11.347, "b": 7.264, "c": 5.749, "beta": 99.22}, "sites": [["La", "4i", 0.3147, 0, 0.2062], ["Mg", "4i", 0.1433, 0, 0.6605], ["Mg", "8j", 0.0825, 0.2902, 0.2723], ["Ag", "2a", 0, 0, 0]], "relaxed_in": "r²SCAN", "starting_structure": "a calculated one from the Alexandria database"}, "values": {"mean_charges_e": {"La": 0.86, "Mg": 0.32, "Ag": -3.15}, "charges_of_unlike_sites_e": {"Mg1": 0.5, "Mg2": 0.24}, "mean_basin_volumes_Å3": {"La": 31.0, "Mg": 19.8, "Ag": 47.9}, "electrons_outside_the_atoms_per_formula_unit": 0.51}, "ground_state": {"method": "r²SCAN", "program": "our DFT code", "energy_above_hull_meV_per_atom": 55, "magnetic_order": "none"}, "notes_on_the_results": {"notes": ["The density has maxima away from the nuclei, whose 0.51 electrons per formula unit belong to no atom.", "The basins leave out 2% of the cell, where the density is under 0.001 electrons per bohr³ or belongs to no atom."]}, "run_times": {"this_property": ["Our DFT code, r²SCAN single point with Bader charges (9 atoms, 420 k-points): 16 s on 16 vCPUs (AMD EPYC)."]}}